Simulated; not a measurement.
{"formula": "BAs", "crystal": "BAs", "space_group": "F-43m", "property": "how much a point defect lowers the lattice thermal conductivity", "of": {"defect": "Y on B's site", "site": "4a (0, 0, 0)", "charge": 2, "unpaired_electrons": 0, "guest's_distance_from_that_site_in_r²SCAN_Å": 0.97, "masses_amu": {"Y": 88.9, "B": 10.8}, "1e20_per_cm3_as_percent_of_the_atoms": 0.14}, "series": ["Defects on B's site in BAs, at a charge of +2, as scatterers of heat", "Y on B's site in BAs, at each charge, as a scatterer of heat", "Y on B's site in different crystals, at a charge of +2, as a scatterer of heat"], "method": {"programs": "VASP 6.6.1 for the forces, phono3py 4.13 for three-phonon scattering and the Boltzmann equation, FourPhonon 1.3 for four-phonon scattering, and our own scripts for the sum over the three lowest branches, isotope scattering (by Tamura's formula), relaxations, force constants and T-matrix", "steps": ["The defect's spin and starting structure were taken from a separate search of ours in VASP, among several structures.", "It was relaxed in r²SCAN in supercells of 64 and 216 sites, and from r²SCAN's structure in HSE06 and in PBEsol in 64, each at that method's own lattice constants, in a uniform background charge. Since one k-point can distort a defect in the small supercell, r²SCAN relaxed it there with 4 symmetric ones, and the force that one alone then leaves was taken out of the other two methods' relaxations. Its distances and stretching constants are given for the large supercell in r²SCAN, and for the small one in the other two.", "In each of those, force constants were calculated for the guest and its first neighbours, and for any far-moved or spin-bearing atoms and their neighbours, by moves of ±0.02 Å, with symmetry used for equivalent atoms. In r²SCAN's small supercell that was done for the nearest 20 atoms, out to about the second neighbours, and every method takes the outer ones' part from there. HSE06 and PBEsol take the change from the small supercell to the large one from r²SCAN. Further out, to about 9 Å, the change in the force constants comes from the defect's strain and the pure crystal's third-order constants.", "Each phonon's rate of scattering is the T-matrix's, which holds to all orders for one defect in an endless crystal (after Mingo and others, 2010). It's averaged over the defect's orientations, multiplied by the concentration, and added to the phonon's other rates. A rate that is given for a frequency is a weighted mean over the phonons within about 12% of it, each scaled to it as the fourth power (or within about 20% and as the square, for the pure crystal's). So near a sharp resonance it can be far from the rate at that very frequency. Mass and bonds interfere, so their separate parts don't add up to the whole. A resonance here is a frequency at which one scattering channel's phase shift rises through an odd multiple of π/2, where that channel scatters as strongly as it can. It may be sharp or very broad, and is counted only if the shift goes on by at least 0.1π before it falls back. The shifts are found with the crystal's spectrum smoothed over about 0.2% of its highest frequency, so a resonance that needs a sharper feature of that spectrum, such as a flat band's edge, isn't counted. In 200 tests on coarser grids of frequencies and wavevectors, 96% gave the same result within 3%. In the others the lowest resonance moved by up to 60%, or was found on only one grid.", "The pure crystal was relaxed in each method, at 0 K and with no thermal expansion. HSE06's was relaxed in r²SCAN with the hybrid's change in the forces and stress added, as found in a supercell of 64 atoms.", "Its harmonic force constants come from moving each atom by ±0.02 Å, in r²SCAN in a supercell of 216 atoms. HSE06's and PBEsol's are those, plus the method's own difference from r²SCAN in 64 atoms. Each supercell has one k-point, away from Γ, and a cutoff of 420 eV. The dipoles' long-range part has VASP's Born charges in PBEsol, and the electronic permittivity in r²SCAN from our DFT code.", "Its third- and fourth-order constants were fitted to the forces in small, randomly shaken supercells, in r²SCAN and in PBEsol. HSE06 has no fit of its own. It takes r²SCAN's, with the third order multiplied by 1.04, the ratio of the two methods' cubic forces in one shaken supercell.", "The conductivity is the lattice's alone, with three-phonon, four-phonon and natural isotope scattering, and is a mean over directions unless one is named. Relaxation times were summed over a mesh of 29,791 wavevectors, except in the three lowest branches, which our own script summed over 6,000 distinct ones that crowd towards Γ. There the three- and four-phonon rates are interpolated, with the three-phonon ones near Γ calculated on meshes two and four times as fine. For longer waves than were calculated, both are taken to fall as the square of the frequency. What the full solution of the Boltzmann equation adds to the relaxation times' result was taken from a mesh of 9,261 wavevectors, and the tunnelling between branches was added."], "known_error": "This method missed our pass mark against measurements at 300 K. For 11 impurities that give few free carriers, r²SCAN's added thermal resistivity is typically off by a factor of 1.6, either way, where the mark was 1.5. The worst three are off by 2.5 to 3, and the conductivity itself typically by 22%. Of 21 pairs of their samples that differ clearly, 15 are in the right order. A twelfth impurity gave no result. It's much worse for dopants that give free carriers. For five in Si, 3C-SiC and GaN, the measured added resistivity is typically four times r²SCAN's, and can be far more, probably because the carriers' own scattering is left out. So these values aren't those of a crystal with that many free carriers. The change in the force constants is cut off beyond the nearest atoms, in every method alike. Against r²SCAN's own forces for a frozen sound wave, on ten dopants, that put the bonds' part of the scattering off by about 10% in the middle of the acoustic band, and by a typical factor of 1.5 (2.7 at worst) at the lowest frequencies tested, either way. Against published calculations of 12 defects, r²SCAN's added resistivity is within 40% for nine. For three shallow dopants it's about two to four times smaller than theirs, which we haven't explained."}, "results": {"r²SCAN": {"mean_conductivity_at_300_K_without_free_carriers_W_per_m_K": {"pure": 1450, "1e17 per cm³": 1390, "1e18 per cm³": 1030, "1e19 per cm³": 344, "1e20 per cm³": 74.9, "1e21 per cm³": 18.6}, "defects_per_cm3_that_lower_it_by": {"a tenth": 2.7e+17, "half": 2.7e+18}, "with_1e20_defects_per_cm3": {"fall_at_300_K_percent": 95, "added_thermal_resistivity_at_300_K_m_K_per_kW": 13, "conductivity_at_300_K_with_part_of_the_scattering_W_per_m_K": {"the change of mass alone": 176, "the change of the bonds alone": 82.3}, "other_conductivities_W_per_m_K": {"at 200 K": {"pure": 2620, "with_defects": 93.4}, "at 400 K": {"pure": 882, "with_defects": 65.7}, "at 600 K": {"pure": 435, "with_defects": 55.4}, "with boundaries that limit free paths to 20 nm, at 300 K": {"pure": 24.7, "with_defects": 14.8}, "with boundaries that limit free paths to 100 nm, at 300 K": {"pure": 111, "with_defects": 29.6}, "with boundaries that limit free paths to 1000 nm, at 300 K": {"pure": 617, "with_defects": 43.6}}, "below_which_half_of_the_heat_is_carried_by_relaxation_times_at_300_K": {"frequency_THz": {"pure": 5.7}, "free_path_nm": {"pure": 870}}, "mean_scattering_rates_of_phonons_at_300_K_per_ns": {"1.5 THz": {"by_the_defects": 6.4, "by_their_mass_alone": 0.29, "by_their_bonds_alone": 3.1, "in_the_pure_crystal": 3.8}, "2 THz": {"by_the_defects": 370, "by_their_mass_alone": 1.1, "by_their_bonds_alone": 27, "in_the_pure_crystal": 7.9}, "3 THz": {"by_the_defects": 89, "by_their_mass_alone": 11, "by_their_bonds_alone": 64, "in_the_pure_crystal": 8.1}, "4 THz": {"by_the_defects": 140, "by_their_mass_alone": 78, "by_their_bonds_alone": 140, "in_the_pure_crystal": 4.7}, "6 THz": {"by_the_defects": 100, "by_their_mass_alone": 30, "by_their_bonds_alone": 98, "in_the_pure_crystal": 3.8}, "8 THz": {"by_the_defects": 120, "by_their_mass_alone": 28, "by_their_bonds_alone": 100, "in_the_pure_crystal": 9.2}}}, "lowest_resonance": {"frequency_THz": 2.0}, "the_guest's_neighbours": [{"to": "1 As", "distance_Å": 2.51, "stretching_constant_eV_per_Å2": 13.8}, {"to": "2 As", "distance_Å": 2.52, "stretching_constant_eV_per_Å2": 12.3}, {"to": "2 B", "distance_Å": 2.72, "stretching_constant_eV_per_Å2": 2.8}, {"to": "1 As", "distance_Å": 2.9, "stretching_constant_eV_per_Å2": 4.1}], "B's_neighbours_in_the_pure_crystal": [{"to": "4 As", "distance_Å": 2.07, "stretching_constant_eV_per_Å2": 8.2}], "principal_stiffnesses_against_moving_that_atom_alone_eV_per_Å2": {"Y": [7.0, 20.7, 22.1], "B in the pure crystal": [16.8, 16.8, 16.8]}}, "HSE06": {"no_result": "In r²SCAN, its distortion in the large supercell is much like that in the small one, but turned or mirrored. So the force constants that HSE06 takes from r²SCAN don't fit its own, and no values are given."}, "PBEsol": {"no_result": "Relaxed in PBEsol with one k-point, it left r²SCAN's structure, so it was relaxed again with 4 symmetric ones. Relaxed in PBEsol, in the small supercell with 4 symmetric k-points, its highest filled level lies only 0.08 eV below the lowest empty one of that spin. Its vibrations would then mix those levels, which force constants don't describe."}}, "agreement": "Fewer than two methods gave a result, so there's nothing to compare.", "structure": {"host": {"cell_in_Å": {"r²SCAN": {"a": 4.787}, "HSE06": {"a": 4.768}, "PBEsol": {"a": 4.778}}, "sites_in_r²SCAN": [["B", "4a", 0.0, 0.0, 0.0], ["As", "4c", 0.25, 0.25, 0.25]], "starting_structure": "a measured one from the Crystallography Open Database"}, "the_guest's_place_in_r²SCAN_as_fractions_of_the_cell": [0.891, 0.132, 0.109], "nearby_atoms_in_r²SCAN_in_Å_from_the_guest_with_x_along_a_and_y_in_the_plane_of_a_and_b": [["Y", 0.0, 0.0, 0.0], ["As", 2.17, 0.83, 0.98], ["As", -0.85, -2.21, 0.85], ["As", -0.98, 0.83, -2.17], ["B", -1.93, 1.81, -0.6], ["B", 0.6, 1.81, 1.93], ["B", -1.9, -0.71, 1.9], ["As", 1.65, -1.73, -1.65], ["As", -0.65, 2.97, 0.65], ["As", -3.07, 0.54, 0.64], ["As", -0.64, 0.54, 3.07], ["B", 3.02, 1.84, -0.54], ["B", 0.54, 1.84, -3.02], ["B", -1.98, -0.68, -3.03], ["B", 3.03, -0.68, 1.98]]}, "notes": {"on all the methods": ["These values are for this defect alone, spread at random, with no clusters or precipitates. The higher concentrations may be far more than the crystal can dissolve.", "A charged defect comes with free carriers or with other defects that balance its charge, and their own scattering is left out, as is any heat that carriers conduct. For a shallow dopant, the free carriers can scatter more than the dopant does.", "In r²SCAN the guest has moved 1.0 Å off the site of the B that it replaces, so it isn't a plain substitution.", "Spin–orbit coupling is left out.", "In r²SCAN, the added resistivity at 1e20 per cm³ changes by 7.2% without the finest mesh of wavevectors, by relaxation times, and by 0.18% if the second neighbours' own force constants come from the strain alone.", "The pure crystal's own force constants and scattering rates were calculated once beforehand, in 80 core-hours, which the runs below leave out.", "VASP prints its BRMIX warning once in a charged cell's first, rough run, since that starts from neutral atoms' density. That one is harmless."], "on r²SCAN": ["Its highest filled level lies only 0.12 eV below the lowest empty one of that spin. The force constants are sensitive to that gap, and phonons may also scatter by exciting the electrons, which is left out."]}, "run_times": ["r²SCAN relaxation in VASP, 3 runs (64 to 216 atoms): 184 to 955 s each on 32 vCPUs (AMD EPYC, Intel Xeon).", "r²SCAN relaxation in VASP (64 atoms): 52 s on 16 vCPUs (AMD EPYC).", "r²SCAN force constants in VASP, 2 runs (64 atoms): 1,347 to 1,572 s each on 16 vCPUs (AMD EPYC).", "the change in the force constants, and the supercell's stability, 6 runs: 1 to 2 s each on 4 vCPUs (AMD EPYC, Intel Xeon).", "r²SCAN force constants in VASP, 5 runs (216 atoms): 650 to 1,957 s each on 32 vCPUs (AMD EPYC, Intel Xeon).", "the T-matrix, and the Boltzmann equation in phono3py, 2 runs: 373 to 436 s each on 16 vCPUs (AMD EPYC).", "the scattering's phase shifts, for any resonances, 2 runs: 99 to 110 s each on 16 vCPUs (AMD EPYC, Intel Xeon).", "HSE06 relaxation in VASP, 3 runs (64 atoms): 423 to 1,634 s each on 16 vCPUs (AMD EPYC).", "HSE06 force constants in VASP, 3 runs (64 atoms): 1,325 to 2,592 s each on 16 vCPUs (AMD EPYC).", "PBEsol relaxation in VASP, 2 runs (64 atoms): 123 to 266 s each on 16 vCPUs (AMD EPYC).", "PBEsol force constants in VASP (64 atoms): 723 s on 16 vCPUs (AMD EPYC).", "PBEsol relaxation in VASP, 2 runs (64 atoms): 166 to 442 s each on 32 vCPUs (AMD EPYC, Intel Xeon)."]}